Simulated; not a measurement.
{"formula": "PbF2", "space_group": "Fm-3m", "property": "the elastic constants, and the bulk, shear and Young's moduli", "method": {"name": "small strains, starting from the crystal as relaxed in vdW-DF-cx", "program": "VASP 6.6.1", "run_in": "vdW-DF-cx", "as_run": ["VASP strained the relaxed crystal, in vdW-DF-cx."], "in_general": "The cell is strained slightly along each independent direction, its atoms are relaxed, and the elastic constants are read from the stresses, in the ground state's own method and magnetic order. The moduli are Hill's means for a dense polycrystal at 0 K. They say how a perfect crystal gives at first, and nothing of when it yields or breaks. Our DFT code, VASP or ABINIT gives the forces and stresses, and our own scripts fit the constants to them. Outside our DFT code they also relax the atoms, and they correct VASP's stress for its cutoff."}, "notes": ["VASP strained the relaxed crystal, in vdW-DF-cx."], "values": {"bulk_modulus_in_GPa": 73, "shear_modulus_in_GPa": 23, "Young's_modulus_in_GPa": 63}, "structure": {"cell": {"a": 5.924}, "sites": [["Pb", "4a", 0, 0, 0], ["F", "8c", 0.25, 0.25, 0.25]], "relaxed_in": "vdW-DF-cx", "starting_structure": "a measured one from the Crystallography Open Database"}, "notes_on_the_results": {"notes": ["Elastic constants in GPa (atoms relaxed under strains of about 1%): C₁₁ = 108, C₁₂ = 55.6, C₄₄ = 21.2.", "A polycrystal, by Hill's mean: bulk modulus 73.1 GPa, shear modulus 23.1 GPa, Young's modulus 62.6 GPa, Poisson's ratio 0.36."]}, "run_times": {"this_calculation": ["The learned potential PET-OMat, finite-difference Hessian to precondition DFT's relaxation, 2 runs (3 atoms): 9 s each on 4 vCPUs (AMD EPYC).", "VASP, vdW-DF-cx relaxation in a fixed cell for the elastic constants, 2 runs (3 atoms, 7×7×7 k-mesh, 2 steps): 41 to 43 s each on 16 vCPUs.", "Together these used 24 vCPU-minutes."]}}